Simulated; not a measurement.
{"material": "amorphous Hf₆₃Zr₂₂Ti₁₅ oxide", "family": "amorphous high-κ oxides", "design": {"base": "Hf", "second": "Zr", "second_percent": 22, "third": "Ti", "third_percent": 15, "fourth": null, "fourth_percent": 0, "nitrogen": 0}, "nominal_atomic_percent": {"Hf": 21.0, "O": 66.67, "Ti": 5.0, "Zr": 7.33}, "method": "The learned potential PET-MAD-S 1.6 cooled 6 melts of about 100 atoms (starting temperature 3900 to 4300 K) at 91 to 260 K/ps, with its pressure corrected to DFT's, to 45% of their starting temperature, and then to 300 K in a few ps. r²SCAN+rVV10 then relaxed each glass's atoms and volume at 0 K. Springs kept the hot anions from pairing. So fast a quench leaves more disorder than a real glass has, and the composition may really crystallise or unmix. VASP then calculated the cells in r²SCAN+rVV10 at one k-point, without spin. A cell counts as relaxed if no force is over 0.15 eV/Å. A learned potential proposes how the ions follow a strain or a field, and directions in which it slides are pinned. That can leave one cell's modulus a fifth too high. The moduli are Voigt's averages, an upper bound. Neighbours are counted within 1.32 times the cation's usual distance to its three nearest anions, and their means are over the cations. The mean bond length averages each kind of bond's median. The formation energy is from the elements' crystals and molecules, whose runs had their own cutoff and k-meshes, with no correction. The electrons' responses are plain r²SCAN's. The spectrum is of independent electrons on a finer mesh, with the empty bands raised by HSE06's shift. Tauc's line is fitted where α is 30,000 to 200,000 per cm, and no gap is given where it ends well below the cells' lowest transitions. The index is at 633 nm, from ε∞ in a finite field, with that spectrum's dispersion.", "check_against_measurements": {"summary": "Against measurements on dense films and bulk glasses of oxides and oxynitrides, this method's mean error, and its root-mean-square error in a change, were: density 1% low and 5% (45 cases); Young's modulus 18% low and 21% (29 cases); index 1% high and 3% (34 cases); dielectric constant κ 3% low and 37% (76 cases); Tauc gap 13% low and 23% (31 cases, and 1 with no value). Over amorphous materials of all sorts, they were 1% high and 2% for 50 bond lengths, and 1% high and 13% for 53 coordination numbers. No formation energy or thermal conductivity was compared.", "properties": {"density": {"bar": "met", "least_change_taken_as_resolved": "12%"}, "Young's modulus": {"bar": "missed, with an error in a change of 21% (23% among films), against a bar of 11% and 64% for predicting no change", "least_change_taken_as_resolved": "26%"}, "refractive index": {"bar": "missed, with an error in a change of 4.1% among films, against a bar of 3.5% and 19% for predicting no change", "least_change_taken_as_resolved": "7%"}, "dielectric constant κ": {"bar": "missed, with an error in a change of 37% (45% among films), against a bar of 15% and 90% for predicting no change", "least_change_taken_as_resolved": "57%"}, "Tauc gap": {"bar": "missed, with an error in a change of 23%, against a bar of 9% and 39% for predicting no change", "least_change_taken_as_resolved": "26%"}, "mean bond length": {"bar": "missed, with an error in a change of 2.7% among films, against a bar of 2% and 22% for predicting no change", "least_change_taken_as_resolved": "4%"}, "mean coordination number": {"bar": "missed, with an error in a change of 13% (15% among films), against a bar of 10% and 69% for predicting no change", "least_change_taken_as_resolved": "17%"}}}, "density_g_per_cm3": {"mean": 7.885, "standard_error": 0.074, "cells": 6}, "youngs_modulus_gpa": {"mean": 151.937, "standard_error": 5.0, "cells": 6}, "refractive_index": {"mean": 2.178, "standard_error": 0.012, "cells": 4}, "static_dielectric_constant": {"mean": 21.586, "standard_error": 1.017, "cells": 4}, "tauc_gap_ev": {"mean": 4.378, "standard_error": 0.109, "cells": 4}, "mean_coordination": {"mean": 6.4, "standard_error": 0.065, "cells": 6}, "mean_bond_length_angstrom": {"mean": 2.095, "standard_error": 0.004, "cells": 6}, "formation_energy_ev_per_atom": {"mean": -3.659, "standard_error": 0.005, "cells": 6}, "reuss_lower_bound_on_youngs_modulus_gpa": 134.351, "neighbours": {"Hf": {"O": {"number": 6.54, "median_distance_angstrom": 2.116}}, "O": {"Hf": {"number": 2.06, "median_distance_angstrom": 2.116}, "Ti": {"number": 0.422, "median_distance_angstrom": 1.938}, "Zr": {"number": 0.718, "median_distance_angstrom": 2.125}}, "Ti": {"O": {"number": 5.633, "median_distance_angstrom": 1.938}}, "Zr": {"O": {"number": 6.523, "median_distance_angstrom": 2.125}}}, "spectrum": {"note": "Near and below the gap it includes the defect states that so fast a quench leaves.", "photon_energy_ev": [3.4, 3.9, 4.4, 4.9, 5.4, 5.9, 6.4, 6.9, 7.4], "epsilon_2": [0.0, 0.0, 0.019, 0.32, 1.059, 1.882, 2.478, 3.375, 4.495]}, "notes_on_the_results": {"remarks": ["1 of the 6 melts showed Bragg peaks at first, and ended amorphous only when cooled again, faster.", "HSE06's highest filled and lowest empty levels at Γ, which may be a defect's, lie 4.52, 4.33, 4.25, 4.55 eV apart in the cells. It puts the six levels on each side of the gap 1.24 eV further apart, on average, than r²SCAN does.", "Tauc's line is fitted to the cells' mean r²SCAN spectrum of independent electrons, raised by that much, where α is 30,000 to 200,000 cm⁻¹. α first reaches 10,000 cm⁻¹ at 4.75 eV and 100,000 cm⁻¹ at 5.35 eV.", "The cells' own indices are 2.186, 2.185, 2.142, 2.198, and those cells' mean density is 7.945 g/cm³."]}, "run_times": ["melt and quench on the learned potential PET-MAD-S 1.6 (with VASP's single points, to correct its pressure), 6 runs (99 to 102 atoms): 5,166 to 8,973 s each on 4 vCPUs (AMD EPYC, Intel Xeon).", "r²SCAN+rVV10 relaxation in VASP, 6 runs (99 to 102 atoms): 295 to 9,834 s each on 16 vCPUs (AMD EPYC, Intel Xeon).", "r²SCAN response to a field in VASP, 4 runs (99 to 102 atoms): 966 to 1,153 s each on 16 vCPUs (Intel Xeon).", "r²SCAN+rVV10 force constants in VASP, 4 runs (99 to 102 atoms): 782 to 1,174 s each on 16 vCPUs (AMD EPYC, Intel Xeon).", "r²SCAN+rVV10 elastic constants in VASP, 6 runs (99 to 102 atoms): 1,197 to 2,695 s each on 16 vCPUs (AMD EPYC, Intel Xeon).", "HSE06 levels in VASP, 4 runs (99 to 102 atoms): 181 to 387 s each on 16 vCPUs (AMD EPYC, Intel Xeon).", "r²SCAN optical spectrum in VASP, 4 runs (99 to 102 atoms): 573 to 1,165 s each on 16 vCPUs (AMD EPYC, Intel Xeon)."]}